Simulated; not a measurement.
{"formula": "Cu2SnS3", "space_group": "Cc", "property": "the optical frequencies, with the atoms that move in each", "method": {"name": "lattice dynamics at Γ, starting from the crystal as relaxed in PBE0", "program": "our DFT code", "as_run": ["Our DFT code calculated the vibrations at Γ by perturbation theory in PBE0, for the relaxed crystal. The force constants come from a coarser k-mesh than usual, on which soft polar vibrations come out too soft."], "in_general": "The harmonic frequencies at the zone centre of the primitive cell are calculated in the ground state's own method and magnetic order, for a metal or an insulator. They leave out the longitudinal shift, anharmonicity and the rest of the zone, so they can't show that a crystal is stable. Against 15 or more crystals' measurements, r²SCAN's and HSE06's highest frequency was typically 2 or 3% off, more if soft. Our DFT code gives the force constants, or VASP the forces on displaced atoms, from which our own scripts take them. The scripts impose the crystal's symmetry and the acoustic sum rule, and find the modes."}, "caution": "Some of these results are doubtful; see the notes after them.", "structure": {"cell": {"a": 6.674, "b": 11.574, "c": 6.69, "beta": 109.43}, "sites": [["Cu", "4a", 0, 0.083, 0], ["Cu", "4a", 0.014, 0.2481, 0.4999], ["Sn", "4a", 0.0266, 0.4081, 0.0188], ["S", "4a", 0.3798, 0.086, 0.1254], ["S", "4a", 0.3819, 0.2561, 0.6341], ["S", "4a", 0.4037, 0.4153, 0.1332]], "relaxed_in": "PBE0", "starting_structure": "a measured one from the Crystallography Open Database"}, "values": {"lowest_optical_vibration_at_Γ_in_cm⁻¹": null, "highest_vibration_at_Γ_without_the_longitudinal_shift_in_cm⁻¹": null}, "notes_on_the_results": {"notes": ["Our DFT code calculated the vibrations at Γ by perturbation theory in PBE0, for the relaxed crystal. The force constants come from a coarser k-mesh than usual, on which soft polar vibrations come out too soft.", "This tool's values are printed only as calculated, and are too unsure to count as results. It has a soft vibration that may be polar, which may need a finer k-mesh than is used for a cell of this size.", "Optical vibrations at Γ in cm⁻¹, each with the element that has the largest share of its kinetic energy: 56 (64% Cu), 59 (62% Cu), 64 (79% Cu), 72 (64% Cu), 76 (80% Cu), 78 (59% Cu), 85 (65% Cu), 86 (67% Cu), 94 (53% Cu), 94 (58% Cu), 118 (56% Cu), 129 (50% Cu), 140 (78% Cu), 141 (83% Cu), 147 (57% Cu), 211 (88% S), 214 (86% S), 232 (73% S), 243 (78% S), 248 (79% S), 265 (92% S), 266 (94% S), 266 (83% S), 274 (86% S), 291 (89% S), 291 (94% S), 310 (87% S), 314 (91% S), 321 (96% S), 358 (90% S), 359 (88% S), 375 (79% S), 377 (79% S). In a polar crystal these are the transverse frequencies.", "Each element's frequency in cm⁻¹, if one of its atoms moved in every primitive cell, all in step, with the other atoms held, as a root mean square over sites and directions: Cu 119, Sn 174 and S 275. The root mean square of all the frequencies at Γ, with the three acoustic ones as zero, is 218 cm⁻¹."]}, "run_times": {"this_calculation": ["Our DFT code, PBE0 DFPT Γ-point phonons with their ground state (12 atoms, 3×3×3 k-mesh): 34 min on 16 vCPUs (AMD EPYC)."]}}